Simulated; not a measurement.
{"formula": "La8Co2Rh3", "space_group": "C2/m", "property": "orbital make-up of the electronic states", "method": {"name": "r²SCAN, with Löwdin's projections of the states", "program": "our DFT code", "known_error": "In our tests on 61 crystals, our DFT code and VASP agreed within 0.05 eV on a centre and 1 point on a share nine times in ten, but another choice of orbitals often changes a share by 10 to 60% of itself, and typically moves a centre by 0.1 eV, or by 0.3 for an early metal's d and 0.7 for a metal's p."}, "notes": ["Our DFT code projects the states on free atoms' orbitals, made orthogonal by Löwdin's method, and our own script averages over energy, so counts and shares are approximate.", "A shell's centre is the mean energy of the middle 80% of its filled states, over all its element's atoms, and its marks are the means around their 10% and 90% points. Its count includes its share of the bonds, so a formally empty shell has one too.", "Energies are from the Fermi level, and states are counted down to −12 eV, or −17 for La 5d. A shell may have gaps between its marks, so its centre is a mean and needn't be a level. Weight in a distant band can pull a mark far out, and the centre too.", "Densities of states are of both spins, and are converged to about 5%, except beside narrow peaks and in dips. Those at the Fermi level are averaged over about 0.1 eV, so beside a steep edge they take in its tail.", "The rest of the states lies in shells that aren't named, such as most elements' outer s, or in no orbital, as between the atoms. Most metals' empty p shells aren't projected on, so their neighbours' counts and shares take in part of that weight.", "The d shell of La is wide enough to take in part of the neighbours' states, so its weight in the filled states and at the Fermi level can be too high.", "The f shell of La is empty in the free atom, so its count is mixed in from other states, and its weight in the filled states and at the Fermi level depends much on the projection.", "The remaining notes are on the crystal's structure and ground state.", "r²SCAN puts the magnetic metals Cr, Fe and Co too low in energy beside many of their compounds, so one that has been made can seem unstable, most of all where that element is among its competing phases."], "structure": {"cell": {"a": 12.901, "b": 8.327, "c": 7.077, "beta": 90.93}, "sites": [["La", "4i", 0.1137, 0, 0.3365], ["La", "4i", 0.386, 0, 0.6875], ["La", "8j", 0.1362, 0.2533, 0.8407], ["Co", "4i", 0.2287, 0, 0.987], ["Rh", "2a", 0, 0, 0], ["Rh", "4h", 0, 0.2628, 0.5]], "relaxed_in": "r²SCAN", "starting_structure": "a calculated one from the Alexandria database"}, "values": {"filled_shells": {"La 5d": {"electrons_per_atom": 2.1, "centre_eV": -1.86, "lower_mark_eV": -3.3, "upper_mark_eV": -0.4}, "La 4f": {"electrons_per_atom": 0.2, "centre_eV": -1.83, "lower_mark_eV": -3.0, "upper_mark_eV": -0.4}, "Co 3d": {"electrons_per_atom": 8.0, "centre_eV": -1.53, "lower_mark_eV": -2.3, "upper_mark_eV": -1.1}, "Rh 4d": {"electrons_per_atom": 8.3, "centre_eV": -2.76, "lower_mark_eV": -3.4, "upper_mark_eV": -2.0}}, "states_at_the_fermi_level_per_eV_per_atom": 0.53, "mean_states_per_eV_per_atom_in_ranges_from_the_fermi_level": {"−1.5 to 0 eV": 0.99, "−0.3 to 0 eV": 0.63, "0 to 0.3 eV": 0.74, "0 to 1.5 eV": 1.29}, "shares_at_the_fermi_level_percent": {"La 5d": 65, "Co 3d": 7, "La 4f": 6, "Rh 4d": 5, "the rest": 18}, "states_at_the_fermi_level_per_eV_per_atom_of_its_element": {"La 5d": 0.56, "La 4f": 0.054, "Co 3d": 0.23, "Rh 4d": 0.11}}, "ground_state": {"method": "r²SCAN", "program": "our DFT code", "energy_above_hull_meV_per_atom": 87, "magnetic_order": "none"}, "notes_on_the_results": {"notes": ["Within 1.5 eV of the Fermi level the density of states, per eV and atom and averaged over about 0.1 eV, is highest (2.51) at the lower end of that range. Within 1.5 eV of the Fermi level it is lowest (0.35) at −0.45 eV."]}, "run_times": {"this_property": ["Our DFT code, r²SCAN single point with density of states (13 atoms, 5×5×5 k-mesh, 10×10×10 k-mesh for the density of states): 1.9 min on 16 vCPUs (Intel Xeon)."]}}